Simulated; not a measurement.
{"material": "Ca(111) on C(0001) (graphite structure)", "family": "metal films on covalent crystals", "design": {"metal": "Ca(111)", "substrate": "graphite(0001)"}, "interface": "Ca(111) on C(0001) (graphite structure)", "metal_structure": "fcc", "model": "A clean film on a clean face, at 0 K. It is strained to a common cell with at least six of its atoms to a layer, and never to a smaller one or a multiple of that, even where the two lattices match, so it usually meets the face at many different sites. The work of adhesion is the work to part them, or twice the metal's surface energy if that is less. The contact angle follows from it by the Young–Dupré equation.", "method": "r²SCAN+rVV10 with PAW at 450 eV, in the DFT code. The learned potential PET-MAD searched for the face's reconstruction and the film's placing, and DFT relaxed the lowest that it found, with the ceramic's lower half held and the film's outer layers rigid. There is no dipole correction. The ceramic's surface energy is for a slab 50 Å thick, with four times the layers of the one under the film and all its atoms free, by r²SCAN+rVV10, with its own PAW datasets and a smooth cutoff centred on 450 eV, with a dipole correction and 0.05 eV of smearing. A slab half as thick gives the same within 1%. Each material's crystal, the ceramic's surface energy, the metal's and an insulator's band edges were calculated once beforehand, and aren't among this design's timed runs. The crystals and edges are from the DFT code, and a surface energy whose method isn't given above is from the DFT code.", "check_against_measurements": {"summary": "This method failed its check. The work of adhesion was compared with published wetting, mostly read at second hand. Nearly all is of liquid drops, whose works were divided by 0.78, the median ratio of the liquids' measured tensions to the calculated surface energies. On 27 pairs, changes were 0.65 J/m² off, where 0.45 was allowed and predicting none gives 0.61, and the values were 0.7 J/m² too high on average, perhaps because the measured faces were oxidised. Changes of metal on one crystal were 0.44 off, against 0.70, and changes of crystal 0.92, against 0.36. The angle was not scored, and the height and the barrier are unchecked. Only six of the listed crystals were compared, and no film of Sb, Bi or a compound.", "properties": {}}, "caution": "Some of these results are doubtful; see the notes after them.", "work_of_adhesion_J_per_m2": 0.91, "work_to_part_J_per_m2": 0.91, "work_to_part_before_sides_relax_J_per_m2": 0.96, "work_to_part_by_PET_MAD_J_per_m2": 0.55, "given_back_as_sides_relax_J_per_m2": {"film": 0.01, "ceramic": 0.04}, "contact_angle_degrees": 52, "metal_surface_energy_J_per_m2": 0.56, "ceramic_surface_energy_mean_of_both_faces_J_per_m2": 0.22, "first_layer_above_highest_ceramic_atom_angstrom": 2.36, "first_layer_to_nearest_ceramic_atom": {"Ca–C": {"least_angstrom": 2.56, "mean_angstrom": 2.59, "film_atoms": 6, "film_atoms_near_the_least": 6, "near_means_within_angstrom": 0.35}}, "in_the_top_angstrom_of_a_cell_of_the_bare_face": "2 C", "area_angstrom2": 78.3, "film_principal_strains": [0.0515, -0.0689], "angle_as_laid_between_film_shortest_in_plane_bond_and_face_shortest_repeat_degrees": 0.0, "k_mesh": [4, 3, 1], "structure_relaxed_by_PET_MAD": {"cell_angstrom": [[-3.683, -6.379, 0.0], [8.593, -6.379, 0.0], [0.0, 0.0, 33.87]], "elements": ["C", "C", "C", "C", "C", "C", "C", "C", "C", "C", "C", "C", "C", "C", "C", "C", "C", "C", "C", "C", "C", "C", "C", "C", "C", "C", "C", "C", "C", "C", "C", "C", "C", "C", "C", "C", "C", "C", "C", "C", "C", "C", "C", "C", "C", "C", "C", "C", "C", "C", "C", "C", "C", "C", "C", "C", "C", "C", "C", "C", "C", "C", "C", "C", "C", "C", "C", "C", "C", "C", "C", "C", "C", "C", "C", "C", "C", "C", "C", "C", "C", "C", "C", "C", "C", "C", "C", "C", "C", "C", "C", "C", "C", "C", "C", "C", "C", "C", "C", "C", "C", "C", "C", "C", "C", "C", "C", "C", "C", "C", "C", "C", "C", "C", "C", "C", "C", "C", "C", "C", "Ca", "Ca", "Ca", "Ca", "Ca", "Ca", "Ca", "Ca", "Ca", "Ca", "Ca", "Ca", "Ca", "Ca", "Ca", "Ca", "Ca", "Ca", "Ca", "Ca", "Ca", "Ca", "Ca", "Ca"], "positions_angstrom": [[-0.037, -8.522, 5.5], [-1.264, -6.396, 5.5], [6.101, -10.648, 5.5], [3.646, -10.648, 5.5], [2.418, -8.522, 5.5], [1.191, -6.396, 5.5], [-0.037, -4.269, 5.5], [7.329, -8.522, 5.5], [4.874, -8.522, 5.5], [3.646, -6.396, 5.5], [2.418, -4.269, 5.5], [1.191, -2.143, 5.5], [8.556, -6.396, 5.5], [6.101, -6.396, 5.5], [4.874, -4.269, 5.5], [1.191, -7.813, 5.5], [-0.037, -5.687, 5.5], [-1.264, -3.561, 5.5], [4.874, -9.939, 5.5], [3.646, -7.813, 5.5], [2.418, -5.687, 5.5], [1.191, -3.561, 5.5], [-0.037, -1.434, 5.5], [6.101, -7.813, 5.5], [4.874, -5.687, 5.5], [3.646, -3.561, 5.5], [-1.264, -7.813, 5.5], [-2.492, -5.687, 5.5], [7.329, -5.687, 5.5], [2.418, -9.939, 5.5], [0.0, -8.505, 9.065], [-1.228, -6.378, 9.065], [-2.455, -4.252, 9.065], [3.683, -10.631, 9.065], [2.455, -8.505, 9.065], [1.228, -6.378, 9.065], [0.0, -4.252, 9.065], [-1.228, -2.126, 9.065], [4.91, -8.505, 9.065], [3.683, -6.378, 9.065], [2.455, -4.252, 9.065], [1.228, -2.126, 9.065], [0.0, 0.0, 9.065], [6.138, -6.378, 9.065], [4.91, -4.252, 9.065], [0.0, -7.087, 9.065], [-1.228, -4.961, 9.065], [6.138, -9.213, 9.065], [3.683, -9.213, 9.065], [2.455, -7.087, 9.065], [1.228, -4.961, 9.065], [0.0, -2.835, 9.065], [7.365, -7.087, 9.065], [4.91, -7.087, 9.065], [3.683, -4.961, 9.065], [2.455, -2.835, 9.065], [-2.455, -7.087, 9.065], [4.91, -11.34, 9.065], [6.138, -4.961, 9.065], [1.228, -9.213, 9.065], [0.027, -8.606, 12.886], [-1.201, -6.48, 12.88], [-2.429, -4.354, 12.888], [3.709, -10.732, 12.899], [2.482, -8.606, 12.896], [1.254, -6.48, 12.884], [0.026, -4.354, 12.877], [-1.201, -2.228, 12.884], [4.937, -8.606, 12.896], [3.709, -6.48, 12.894], [2.482, -4.354, 12.883], [1.254, -2.228, 12.877], [0.026, -0.102, 12.888], [6.164, -6.48, 12.896], [4.937, -4.354, 12.895], [1.254, -7.898, 12.89], [0.026, -5.772, 12.879], [-1.201, -3.645, 12.882], [4.937, -10.024, 12.895], [3.709, -7.898, 12.897], [2.482, -5.772, 12.888], [1.254, -3.645, 12.877], [0.026, -1.519, 12.882], [6.164, -7.898, 12.892], [4.937, -5.772, 12.897], [3.709, -3.645, 12.889], [-1.201, -7.898, 12.88], [-2.429, -5.771, 12.886], [7.392, -5.771, 12.895], [2.482, -10.024, 12.898], [0.042, -8.64, 16.412], [-1.182, -6.514, 16.439], [-2.41, -4.387, 16.434], [3.729, -10.766, 16.448], [2.501, -8.64, 16.382], [1.272, -6.508, 16.434], [0.044, -4.383, 16.311], [-1.179, -2.263, 16.343], [4.959, -8.637, 16.476], [3.727, -6.509, 16.467], [2.497, -4.384, 16.39], [1.269, -2.262, 16.304], [-3.637, -6.512, 16.42], [6.183, -6.516, 16.489], [4.956, -4.386, 16.397], [0.043, -7.221, 16.45], [-1.18, -5.092, 16.406], [6.183, -9.347, 16.395], [3.727, -9.347, 16.471], [2.5, -7.221, 16.428], [1.276, -5.093, 16.331], [0.046, -2.969, 16.358], [7.411, -7.224, 16.422], [4.958, -7.219, 16.503], [3.723, -5.092, 16.368], [2.501, -2.97, 16.321], [-2.411, -7.225, 16.391], [4.956, -11.472, 16.362], [6.18, -5.095, 16.476], [1.273, -9.347, 16.452], [0.296, -5.226, 18.784], [2.546, -8.361, 18.898], [4.834, -11.555, 18.901], [-1.464, -8.298, 18.732], [4.487, -5.238, 18.845], [6.534, -8.266, 18.782], [0.1, -2.106, 21.901], [2.347, -5.303, 21.966], [4.619, -8.482, 21.998], [-1.719, -5.31, 21.991], [0.493, -8.498, 21.975], [6.448, -5.283, 22.004], [-0.143, 0.489, 25.167], [2.108, -2.7, 25.167], [4.358, -5.89, 25.167], [-1.984, -2.7, 25.167], [0.266, -5.89, 25.167], [2.517, -9.079, 25.167], [0.13, -3.763, 28.37], [2.381, -6.953, 28.37], [4.631, -10.142, 28.37], [-1.711, -6.953, 28.37], [4.222, -3.763, 28.37], [6.472, -6.953, 28.37]]}, "structure_relaxed_by_DFT": {"cell_angstrom": [[-3.683, -6.379, 0.0], [8.593, -6.379, 0.0], [0.0, 0.0, 33.87]], "elements": ["C", "C", "C", "C", "C", "C", "C", "C", "C", "C", "C", "C", "C", "C", "C", "C", "C", "C", "C", "C", "C", "C", "C", "C", "C", "C", "C", "C", "C", "C", "C", "C", "C", "C", "C", "C", "C", "C", "C", "C", "C", "C", "C", "C", "C", "C", "C", "C", "C", "C", "C", "C", "C", "C", "C", "C", "C", "C", "C", "C", "C", "C", "C", "C", "C", "C", "C", "C", "C", "C", "C", "C", "C", "C", "C", "C", "C", "C", "C", "C", "C", "C", "C", "C", "C", "C", "C", "C", "C", "C", "C", "C", "C", "C", "C", "C", "C", "C", "C", "C", "C", "C", "C", "C", "C", "C", "C", "C", "C", "C", "C", "C", "C", "C", "C", "C", "C", "C", "C", "C", "Ca", "Ca", "Ca", "Ca", "Ca", "Ca", "Ca", "Ca", "Ca", "Ca", "Ca", "Ca", "Ca", "Ca", "Ca", "Ca", "Ca", "Ca", "Ca", "Ca", "Ca", "Ca", "Ca", "Ca"], "positions_angstrom": [[-0.037, -8.522, 5.5], [-1.264, -6.396, 5.5], [6.101, -10.648, 5.5], [3.646, -10.648, 5.5], [2.418, -8.522, 5.5], [1.191, -6.396, 5.5], [-0.037, -4.269, 5.5], [7.329, -8.522, 5.5], [4.874, -8.522, 5.5], [3.646, -6.396, 5.5], [2.418, -4.269, 5.5], [1.191, -2.143, 5.5], [8.556, -6.396, 5.5], [6.101, -6.396, 5.5], [4.874, -4.269, 5.5], [1.191, -7.813, 5.5], [-0.037, -5.687, 5.5], [-1.264, -3.561, 5.5], [4.874, -9.939, 5.5], [3.646, -7.813, 5.5], [2.418, -5.687, 5.5], [1.191, -3.561, 5.5], [-0.037, -1.434, 5.5], [6.101, -7.813, 5.5], [4.874, -5.687, 5.5], [3.646, -3.561, 5.5], [-1.264, -7.813, 5.5], [-2.492, -5.687, 5.5], [7.329, -5.687, 5.5], [2.418, -9.939, 5.5], [0.0, -8.505, 9.065], [-1.228, -6.378, 9.065], [-2.455, -4.252, 9.065], [3.683, -10.631, 9.065], [2.455, -8.505, 9.065], [1.228, -6.378, 9.065], [0.0, -4.252, 9.065], [-1.228, -2.126, 9.065], [4.91, -8.505, 9.065], [3.683, -6.378, 9.065], [2.455, -4.252, 9.065], [1.228, -2.126, 9.065], [0.0, 0.0, 9.065], [6.138, -6.378, 9.065], [4.91, -4.252, 9.065], [0.0, -7.087, 9.065], [-1.228, -4.961, 9.065], [6.138, -9.213, 9.065], [3.683, -9.213, 9.065], [2.455, -7.087, 9.065], [1.228, -4.961, 9.065], [0.0, -2.835, 9.065], [7.365, -7.087, 9.065], [4.91, -7.087, 9.065], [3.683, -4.961, 9.065], [2.455, -2.835, 9.065], [-2.455, -7.087, 9.065], [4.91, -11.34, 9.065], [6.138, -4.961, 9.065], [1.228, -9.213, 9.065], [0.035, -8.596, 12.486], [-1.192, -6.47, 12.476], [-2.42, -4.343, 12.478], [3.718, -10.722, 12.487], [2.49, -8.596, 12.494], [1.262, -6.47, 12.49], [0.035, -4.343, 12.478], [-1.192, -2.217, 12.475], [4.946, -8.596, 12.487], [3.718, -6.47, 12.496], [2.49, -4.343, 12.49], [1.263, -2.217, 12.475], [0.035, -0.091, 12.477], [6.173, -6.47, 12.485], [4.945, -4.344, 12.493], [1.263, -7.887, 12.492], [0.035, -5.761, 12.482], [-1.192, -3.635, 12.476], [4.946, -10.013, 12.484], [3.718, -7.887, 12.494], [2.49, -5.761, 12.495], [1.263, -3.635, 12.48], [0.035, -1.509, 12.474], [6.173, -7.887, 12.481], [4.946, -5.761, 12.493], [3.718, -3.635, 12.491], [-1.192, -7.887, 12.478], [-2.42, -5.761, 12.477], [7.401, -5.761, 12.483], [2.49, -10.014, 12.492], [0.049, -8.655, 15.882], [-1.173, -6.534, 15.824], [-2.4, -4.406, 15.864], [3.739, -10.782, 15.882], [2.51, -8.656, 15.91], [1.281, -6.53, 15.928], [0.056, -4.407, 15.829], [-1.173, -2.278, 15.814], [4.969, -8.655, 15.898], [3.737, -6.529, 15.956], [2.508, -4.403, 15.925], [1.284, -2.276, 15.806], [-3.628, -6.53, 15.857], [6.193, -6.535, 15.85], [4.964, -4.406, 15.892], [0.051, -7.241, 15.866], [-1.172, -5.113, 15.868], [6.195, -9.363, 15.858], [3.738, -9.366, 15.935], [2.51, -7.24, 15.903], [1.281, -5.114, 15.879], [0.055, -2.987, 15.867], [7.419, -7.241, 15.801], [4.97, -7.24, 15.897], [3.737, -5.111, 15.899], [2.508, -2.982, 15.851], [-2.399, -7.24, 15.795], [4.965, -11.489, 15.82], [6.194, -5.115, 15.923], [1.282, -9.366, 15.951], [0.337, -4.673, 18.355], [2.576, -7.876, 18.409], [4.814, -11.08, 18.345], [-1.432, -7.893, 18.173], [4.396, -4.673, 18.402], [6.54, -7.86, 18.193], [0.067, -2.089, 21.349], [2.308, -5.329, 21.49], [4.601, -8.501, 21.448], [-1.754, -5.301, 21.462], [0.438, -8.503, 21.441], [6.408, -5.289, 21.47], [-0.182, 0.337, 24.638], [2.069, -2.853, 24.638], [4.32, -6.042, 24.638], [-2.023, -2.853, 24.638], [0.228, -6.042, 24.638], [2.478, -9.231, 24.638], [0.091, -3.916, 27.842], [2.342, -7.105, 27.842], [4.592, -10.294, 27.842], [-1.75, -7.105, 27.842], [4.183, -3.916, 27.842], [6.434, -7.105, 27.842]]}, "notes_on_the_results": {"warnings": ["The ceramic itself would cleave for less than the work of adhesion, at 0.43 J/m².", "The film lies on a thinner slab than the surface energy is for, and wasn't tried on a thicker one.", "PET-MAD has no long-range dispersion, and widens the gaps between this crystal's layers. The lowest is held 6% too wide. DFT may have stopped before the upper ones closed, so a rise of the whole top layer isn't the film's doing, and the work to part may be a little low."]}, "run_times": ["search of a film's placings with PET-MAD (144 atoms): 127 s on 16 vCPUs (AMD EPYC).", "r²SCAN+rVV10 relaxation of a slab, 5 runs (24 to 144 atoms): 27 to 754 s each on 16 vCPUs (Intel Xeon)."]}